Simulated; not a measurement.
{"formula": "CaCo2O4", "space_group": "Pnma", "property": "refractive index and optical absorption", "method": {"name": "r²SCAN+U by independent particles, moved to HSE06's gap, without excitons, local fields, phonons or spin–orbit coupling", "program": "dft"}, "notes": ["The onsets share the error of HSE06's gap. In our tests on eight compounds of Cr, Fe, Co or Ni without moments, HSE06's gap was always wider than the measured one, by 0.5 to 2.3 eV, about as much as it lay above plain r²SCAN's.", "The remaining notes are on the crystal's structure and ground state.", "A real form can lie above another if it is made at high pressure or temperature. DFT can also misrank two forms, as r²SCAN puts rutile above anatase, and hcp Co above bcc.", "In a compound of low-spin Fe, Co or Ni without moments, the gap in r²SCAN+U can be too wide as well as too narrow."], "caution": "Some of these results are doubtful; see the notes after them.", "structure": {"cell": {"a": 8.787, "b": 2.898, "c": 10.268}, "sites": [["Ca", "4c", 0.2386, 0.25, 0.1638], ["Co", "4c", 0.0559, 0.25, 0.3884], ["Co", "4c", 0.0839, 0.25, 0.9024], ["O", "4c", 0.0809, 0.25, 0.5719], ["O", "4c", 0.3023, 0.25, 0.8454], ["O", "4c", 0.3861, 0.25, 0.5238], ["O", "4c", 0.4688, 0.25, 0.2878]], "relaxed_in": "r²SCAN+U (U = 2.3 eV on Co)", "starting_structure": "a calculated one from the Materials Project"}, "values": {"refractive_index_at_long_wavelengths": 2.34, "electronic_permittivity": 5.47, "refractive_index_at_589_nm": 2.44, "refractive_index_at_589_nm_by_polarisation": {"along a": 2.41, "along b": 2.47, "along c": 2.43}, "birefringence_at_long_wavelengths": 0.058, "birefringence_at_589_nm": 0.055, "abbe_number": 18, "onset_of_direct_absorption_at_1_per_μm_eV": 3.61, "onset_above_band_gap_eV": 0.05, "onset_of_direct_absorption_at_10_per_μm_eV": 3.98, "direct_absorption_at_589_nm_per_μm": 0, "efficiency_of_an_ideal_solar_cell_0.5_μm_thick_by_direct_absorption_percent": 0.8}, "ground_state": {"method": "r²SCAN+U", "program": "dft", "energy_above_hull_meV_per_atom": 39, "magnetic_order": "none"}, "notes_on_the_results": {"notes": ["The shift to HSE06's gap, of 1.39 eV, is probably set by d or f levels. It would then be false for the other transitions, and this spectrum far from the real one.", "Every transition is moved up by 1.39 eV, which makes the least direct gap 3.55 eV, as in HSE06. That is also its band gap.", "The transition across r²SCAN+U's least direct gap, at Γ, is weak: its Kane energy 2|p|²/m is 0.16 eV, as a mean over polarisations (0.47 along a, 0.00 along b and 0.00 along c). The first transition at that point whose mean Kane energy is 1 eV or more lies 1.77 eV higher.", "Some polarisation reaches 1 per μm at 3.55 eV, and at 3.87 eV all of them do, a spread of 0.31 eV. By axis, it is first reached at 3.55 eV along a, 3.87 eV along b and 3.78 eV along c.", "Up to 11 eV, the mean ε₂, smoothed, has peaks of 7.8 at 5.4 eV, 7.2 at 6.7 eV and 2.8 at 9.0 eV.", "If this gap lies between the filled and the empty d levels of Co, HSE06 may overstate it, since in pyrite it sets such levels over 1 eV farther apart than GW does (Zhang and Jiang, 2021, Front. Chem. 9, 747972). The onsets would then be too high, and the index too low.", "The remaining notes are on the crystal's structure and ground state.", "The crystal lies 39 meV per atom above another structure of this formula, one from the Materials Project in space group Pmmn."], "on_the_method": {"known_error": "In our test on pyrite, in which so large a shift was set by d levels, this method put the edge of absorption over 1 eV too high."}}, "run_times": {"this_property": ["HSE06 single point with band energies (28 atoms, 48 k-points, bands at 2 k-points): 58 s on 16 vCPUs (Intel Xeon).", "r²SCAN+U single point with independent-particle optics, 2 runs (28 atoms, 162 k-points): 24 s (1 k-point for the optics, 97 empty bands) and 8.2 min (126 empty bands) on 16 vCPUs (AMD EPYC).", "Together these used 2.5 vCPU-hours."]}}